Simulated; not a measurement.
{"film": "amorphous In–Ga–Zn oxide (In:Ga:Zn = 2:3:1)", "defect": "two H in an oxygen vacancy", "method": "Plane-wave PAW DFT in VASP 6.6.1, with the potentials In_d, Ga_d_GW, Zn, O and H, at 450 eV, in a periodic amorphous cell of about 72 metal atoms, made self-consistent at the one k-point (¼, ¼, ¼). Each run begins with a rough one in PBEsol, which in a charged cell gives a BRMIX warning, as it starts from neutral atoms. Every run is a single point at a structure that r²SCAN relaxed in our DFT code, in a cell that a learned potential had quenched. A defect's structure is a minimum from a search about one site. It needn't be the lowest there, nor its charge the stable one. The cell has one defect for about 100 O, and a uniform background cancels any charge. Its O are matched to the perfect film's by the least movement, which also names any vacant site, and a distance from the defect is from the nearest of that site and its H. r²SCAN and LAK are meta-GGAs, and HSE06 is a screened hybrid. A quadrupole coupling, as NMR sees it, is C_Q = eQV_zz/h, where V_zz is the largest principal value in size of the electric field gradient at the nucleus, with the atoms at rest and no spin. η is that tensor's asymmetry, from 0 to 1, and near 1 the sign of C_Q means little. Q is 2.85783 for ²H, −25.58 for ¹⁷O, 772 for ¹¹⁵In, 107 for ⁷¹Ga and 122 for ⁶⁷Zn, in mb (Pyykkö, Mol. Phys. 116, 1328, 2018), the last good to 8%. The cores are frozen, so their polarisation is left out. The atoms described are any H, any hydroxyl's O, the nearest metal to any H on metal and, where electrons are trapped, the nearby metal or pair of metals whose spheres gain most s electrons in r²SCAN. Beside an H, those must also match the metals that hold the electrons in our DFT code. If that leaves no O or no metal, the most changed one is added, which is that within 4 Å whose 1s level the defect moves most, up or down. In, Ga and Zn count as bonded to O within 2.65, 2.35 and 2.5 Å, and to H within 2.45, 2.2 and 2.25, and H to O within 1.3.", "film's_making": "The film is modelled by 8 cubic, periodic and stoichiometric cells of 174 atoms, with no surface and no hydrogen of their own. A learned potential cooled each from a melt, at 10 K/ps from 1,900 to 700 K, at no pressure. r²SCAN relaxed the cells to zero pressure, though a cube keeps a shear stress of about 1 GPa, and aged them: it put a vacancy (neutral, and +2) or a proton at each O, or a hydride beside each metal atom, relaxed, undid that and relaxed again, and kept any form that was over 0.04 eV lower with no O–O or metal–metal bond. A wider search can still find lower ones. A sputtered or ALD film isn't made so, and its structure may differ.", "known_errors": "Against PySCF's r²SCAN with all electrons in 11 small molecules, the gradients at In, Ga and Zn were on average 10 to 12% too small with the usual potentials, and 2 to 4% with semicore ones, which free the next s and p shells. With either they were about 4% too small at O, and 3% too large at H. In four cells of amorphous InGaZnO₄, semicore potentials raised In's by 10%, Ga's by 9% and Zn's by 4%. No value here is corrected for that. In five defects' cells with the usual potentials, a cutoff of 600 eV or four k-points moved an element's in r²SCAN by under 1% on average. No larger cell was tried, and no second code has repeated a film.", "lab_check": "Against seven measured couplings of Zn, Ga and O in crystalline oxides and hydroxides, r²SCAN's median miss was 20%, which misses our bar of 15%, LAK's 20% and HSE06's 18%. r²SCAN's were 20 to 26% too small at three Ga, 43% at the one Zn, and up to 17% too large at three O. With semicore potentials, which we tried afterwards, its median miss was 18%. We found none at In or H, or in a film.", "series": "Quadrupole couplings: pairs of H in oxygen vacancies in amorphous In–Ga–Zn oxide (In:Ga:Zn = 2:3:1)", "cell": {"name": "cell 2, site 93", "atoms_with_no_defect": "In24 Ga36 Zn12 O102", "side_Å": 12.98, "film's_density_g/cm³": 5.81}, "charge": "0", "hydrogen_is": "two H on metals", "metals_about_the_vacant_site_in_the_perfect_film": "InGa2", "atoms_within_4_Å_of_the_defect_or_described_below,_by_their_numbers_in_this_cell,_xyz_in_Å": "the vacant site: 1.24 1.37 -0.90; H 173: 0.00 0.00 0.00; H 174: 1.55 1.85 -0.62; Ga 47: 0.95 1.03 0.84; Zn 66: -0.16 -1.61 -0.54; In 9: 0.81 3.26 -1.58; O 90: 1.02 1.80 -3.17; O 110: -1.33 0.11 -2.12; Ga 49: 0.33 0.10 -2.87; O 93: 2.26 2.13 1.79; O 86: -0.56 2.28 1.04; O 158: 2.42 -0.32 0.98; O 120: -2.26 -0.64 1.22; O 141: 0.32 0.38 2.67; O 130: 1.10 -1.36 -2.09; O 76: 0.57 -2.47 1.09; O 164: 1.07 4.59 0.13; O 98: 4.48 1.37 -0.48; O 138: 2.96 3.99 -2.19; Ga 36: 0.53 -1.47 2.57; Zn 61: 4.35 3.12 -1.03; Ga 26: 3.85 0.88 1.22; Zn 60: 2.43 4.00 1.49; In 18: -1.70 1.24 2.44; O 118: -1.28 3.21 -1.76; O 89: -1.69 -2.75 -0.92; Ga 40: -2.26 1.66 -1.89; In 17: 2.83 2.64 -3.87; O 123: 4.27 4.08 0.65; Ga 27: -3.73 -0.07 0.24; O 171: 3.98 -1.17 -1.38; O 94: -3.47 1.59 -0.49; In 5: -0.87 4.32 1.19; Ga 38: -2.45 -2.10 2.32; Ga 53: 3.56 -1.73 0.40", "nuclei": [{"nucleus": "²H of atom 173", "is": "an H on metal", "neighbours_(and_how_many_O_each_metal_has)": "Ga at 1.63 Å (4 O), Zn at 1.70 Å (3 O); nearest O at 2.51 and 2.57 Å", "C_Q_MHz": {"r²SCAN": 0.09, "LAK": 0.093, "HSE06": 0.093}, "η": {"r²SCAN": 0.09, "LAK": 0.09, "HSE06": 0.09}}, {"nucleus": "²H of atom 174", "is": "an H on metal", "neighbours_(and_how_many_O_each_metal_has)": "Ga at 1.78 Å (4 O), In at 1.85 Å (5 O); nearest O at 2.54 and 2.60 Å", "C_Q_MHz": {"r²SCAN": 0.062, "LAK": 0.064, "HSE06": 0.064}, "η": {"r²SCAN": 0.25, "LAK": 0.24, "HSE06": 0.26}}, {"nucleus": "¹⁷O of atom 141", "is": "the most changed O within 4 Å", "neighbours_(and_how_many_O_each_metal_has)": "Ga at 1.86 Å (4 O), Ga at 2.04 Å (4 O), Zn at 2.13 Å (4 O), In at 2.20 Å (6 O)", "from_the_defect_Å": 2.71, "in_the_perfect_film": "Ga at 1.82 Å (4 O), Ga at 1.92 Å (5 O), In at 2.14 Å (6 O)", "moved_from_there_Å": 0.22, "in_the_perfect_film_in_r²SCAN": {"C_Q_MHz": 3.29, "η": 0.46}, "C_Q_MHz": {"r²SCAN": -2.82, "LAK": -2.76, "HSE06": -2.88}, "η": {"r²SCAN": 0.44, "LAK": 0.43, "HSE06": 0.45}}, {"nucleus": "⁷¹Ga of atom 47", "is": "the nearest metal to an H on metal", "neighbours": "O at 1.96, 1.97, 2.00 and 2.04 Å; H at 1.63 and 1.78 Å; nearest metal Ga at 2.93 Å", "from_the_defect_Å": 1.63, "in_the_perfect_film": "O at 1.85, 1.90, 1.92, 1.96 and 2.02 Å; nearest metal Ga at 2.90 Å", "moved_from_there_Å": 0.15, "in_the_perfect_film_in_r²SCAN": {"C_Q_MHz": -17.5, "η": 0.9}, "C_Q_MHz": {"r²SCAN": -15.2, "LAK": -15.4, "HSE06": -15.7}, "η": {"r²SCAN": 0.66, "LAK": 0.66, "HSE06": 0.71}}], "other_atoms_within_4_Å": {"columns": "the atom (and its neighbours), its distance from the defect in Å, C_Q in MHz in the perfect film in r²SCAN, the same here in r²SCAN, LAK and HSE06, and η here in r²SCAN", "rows": ["Zn 66 (3 O and 1 H, was 4 O) 1.70 29.0 19.4 19.7 19.7 0.65", "In 9 (5 O and 1 H, was 6 O) 1.85 127 195 192 201 0.38", "O 90 (In2Ga, was In3Ga) 2.32 -2.31 -4.14 -3.88 -4.32 0.77", "O 110 (Ga2, was Ga2Zn) 2.51 4.96 4.78 4.48 4.95 0.75", "Ga 49 (4 O, was 5 O) 2.52 -15.9 12.9 13.1 13.7 0.43", "O 93 (Ga2Zn2) 2.54 -2.34 -1.99 -1.97 -2.00 0.86", "O 86 (In2Ga) 2.57 4.98 5.04 4.65 5.31 0.30", "O 158 (Ga3) 2.63 5.16 4.27 3.98 4.49 0.55", "O 120 (InGa2) 2.65 4.11 4.86 4.69 4.98 0.55", "O 130 (Ga2Zn) 2.72 5.97 5.58 5.21 5.79 0.51", "O 76 (InGaZn) 2.76 6.09 5.82 5.49 5.98 0.42", "O 164 (In3Zn) 2.88 1.44 1.69 1.56 1.77 0.40", "O 98 (Ga2Zn) 2.98 5.57 5.46 5.07 5.67 0.47", "O 138 (In2GaZn) 3.00 -2.93 -3.01 -2.89 -3.16 0.26", "Ga 36 (4 O) 3.00 23.3 -21.9 -22.2 -23.0 0.80", "Zn 61 (4 O) 3.10 -23.8 -23.5 -23.7 -24.6 0.47", "Ga 26 (5 O) 3.11 -20.0 -21.3 -21.5 -22.1 0.34", "Zn 60 (4 O) 3.14 15.4 16.0 16.4 16.4 0.72", "In 18 (6 O) 3.22 -249 -217 -215 -229 0.13", "O 118 (In2Ga) 3.24 4.89 5.31 4.87 5.60 0.26", "O 89 (InGaZn) 3.35 5.15 5.28 4.86 5.54 0.29", "Ga 40 (4 O) 3.38 10.7 10.6 10.8 11.2 0.91", "In 17 (6 O) 3.57 121 119 118 126 0.72", "O 123 (InGaZn2) 3.74 2.88 2.56 2.45 2.64 0.70", "Ga 27 (4 O) 3.74 28.2 28.6 28.8 29.6 0.49", "O 171 (Ga3) 3.76 4.77 4.83 4.50 5.03 0.35", "O 94 (Ga2Zn) 3.85 5.16 5.29 5.05 5.43 0.60", "In 5 (5 O) 3.90 226 214 212 225 0.38", "Ga 38 (4 O) 3.97 -10.7 -12.6 -12.6 -13.2 0.82", "Ga 53 (5 O) 3.97 16.0 15.6 15.6 16.0 0.33"]}, "run_times": ["r²SCAN ground state, with core levels and field gradients, in VASP, 2 runs (174 to 175 atoms): 643 to 697 s each on 16 vCPUs (AMD EPYC).", "LAK ground state, with core levels and field gradients, in VASP (175 atoms): 751 s on 16 vCPUs (Intel Xeon).", "HSE06 ground state, with core levels and field gradients, in VASP (175 atoms): 4,027 s on 16 vCPUs (Intel Xeon)."]}